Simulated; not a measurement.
{"formula": "RuIrF6", "space_group": "R-3", "property": "electric field gradients and quadrupole couplings", "method": {"name": "r²SCAN", "program": "dft", "known_error": "These runs use the DFT code's usual PAW data, as the ground state did."}, "notes": ["The gradients are for atoms at rest. Vzz is the tensor's principal value of largest size. A coupling is the size of eQVzz/h, for the isotope's tabulated quadrupole moment Q (Stone, IAEA, INDC(NDS)-0833, 2021).", "Spin–orbit coupling is left out, which can move the gradients at and beside Ir. In our tests it moved some heavy elements' by next to nothing, and Bi's in Bi₂Se₃ by over half.", "The gradients are those of the magnetic state, whose order, uneven filling of the orbitals or slight distortion can give a site a gradient or an asymmetry that the structure's symmetry forbids. Where it makes a site's atoms differ, the largest is given. An NQR line leaves out the hyperfine field of that order, which would split it.", "The gradient at Ru depends on how its open d shell is filled, which spin–orbit coupling, left out here, can change. In our tests on four salts of Fe with nearly degenerate d orbitals, the splittings were mostly 1.6 to 3 times too large.", "The remaining notes are on the crystal's structure and ground state.", "The magnetic orders were compared without spin–orbit coupling, which is strong on Ru, and can change which is lowest.", "r²SCAN can choose the wrong magnetic order, or give one to a crystal that really has none."], "caution": "The crystal's structure or ground state is in some doubt; see the notes after the results.", "values": {"sites": {"Ru": {"Vzz_1e21_V_per_m2": 17.7, "asymmetry": 0.0, "isotope": "101Ru", "quadrupole_coupling_size_MHz": 197, "highest_NQR_line_MHz": 59.1}, "Ir": {"Vzz_1e21_V_per_m2": -1.6, "asymmetry": 0.0, "Vzz_axis": "along c", "isotope": "191Ir", "quadrupole_coupling_size_MHz": 31.5, "highest_NQR_line_MHz": 15.8}, "F": {"Vzz_1e21_V_per_m2": 17.2, "asymmetry": 0.46}}}, "structure": {"cell": {"a": 4.968, "c": 13.674}, "sites": [["Ru", "3a", 0, 0, 0], ["Ir", "3b", 0, 0, 0.5], ["F", "18f", 0.0036, 0.3388, 0.7511]], "relaxed_in": "r²SCAN", "starting_structure": "a calculated one from the Alexandria database"}, "ground_state": {"method": "r²SCAN", "program": "dft", "energy_above_hull_meV_per_atom": 20, "magnetic_order": "ferromagnetic", "kind_of_order_is_decided_in_this_method": false}, "notes_on_the_results": {"notes": ["By Löwdin's projections in the DFT code, Ir's d orbitals hold 7.10 electrons, and dxy + dx²−y² − (dxz + dyz)/2 − dz² is −0.04, with z along the axis of Vzz. These counts move charge from anions to cations, so they compare only between sites with like neighbours, and to about 0.03 electron. A positive imbalance makes Vzz more positive, but uneven p orbitals, which aren't counted, often outweigh it.", "The gradient at Ir is less sure than the known error says.", "The remaining notes are on the crystal's structure and ground state.", "The magnetic order is undecided, since the lowest states are too close to rank with confidence.", "Without a U, the gap in r²SCAN of a compound with moments on an open d shell can be several times too narrow."]}, "run_times": {"this_property": ["r²SCAN single point with electric field gradients (8 atoms, 432 k-points, spin-polarised): 21 s on 4 vCPUs (Intel Xeon).", "r²SCAN single point (8 atoms, 432 k-points, spin-polarised): 31 s on 4 vCPUs (AMD EPYC).", "Together these used 3.5 vCPU-minutes."]}}